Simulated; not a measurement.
{"kind": "a ferroelectric domain wall's energy and its barrier to moving", "material": "InN", "phase": "wurtzite (P6₃mc), whose non-polar parent has flat hexagonal layers. That phase is assumed, and needn't be the stable one, nor switch in practice", "condition": "a bulk crystal strained across its polar axis, by −4% in both directions, with c relaxed, as in a film", "wall": "180° wall on (21-30), an IDB* with a kink every 2½ cells, whose step moves those kinks", "method": "Plane-wave PAW DFT at 0 K, with no applied field and no zero-point energy, in our DFT code, whose builds are named with the runs below. The main method is r²SCAN+rVV10, on whose forces the structures were relaxed. The periodic cell has 108 sites and two walls, and is 30 Å long. Its first two vectors are the single domain's, and its third was free, under that domain's own stress, so that the energies are enthalpies. The two domains were joined at a plane and relaxed, from 3 starts. The learned potential PET-MAD then relaxed 15 shaken or shifted copies of one wall, and found no other low form that passed our tests. The step is a climbing elastic band of 7 images, on which one wall moves by 1.11 Å to its next like place, everywhere at once. PET-MAD relaxed 4 starting paths, and DFT 2 of them, with steps that the potential proposed. All that was done again in r²SCAN and PBEsol, each from its own relaxed crystal. The values in LDA and HSE06 are single points on the main method's structures, stretched to each one's own lattice, which tend to agree better than separate relaxations would. Our DFT code's energies are on a 3×2×1 k-mesh through Γ, where the relaxations had it shifted, at a cutoff of 540 eV (510 in HSE06). Its search for lower electronic states was on for each of those points. They began as closed shells, and all of the main method's were also tested with spin. A real wall moves far more easily, by small nuclei and with the help of heat.", "numerical_checks": "In a few early wurtzites and PbTiO₃, VASP's wall energies and barriers on the same structures lay within 3% of these. In 19 walls a search three times as wide changed no energy by over 0.1%, and lowered no barrier by over 3.4 mJ/m² (7%). In short cells of 17 wurtzites and PbTiO₃ the RPA's wall energies lay 3 to 14% over r²SCAN's, and its barriers within 9%. In AgI, CuI and CuBr its energies were 25 to 290% higher, and its barriers up to 41%. In nine fluorites its energies lay within 3%, but for the Pbca wall's, which were about 10 mJ/m² (35 to 71%) lower, and its barriers were up to 54% higher. In longer cells GaN's values moved by under 1%, and the energy and barrier of PbTiO₃'s 90° wall by 1.5 and 11%.", "series": ["The 180° wall on (21-30), an IDB* with a kink every 2½ cells, whose step moves those kinks, in bulk InN that is strained across its polar axis, changing the biaxial strain"], "lab_check": "No measured barrier or binding energy was found, nor any directly measured wall energy, so those are unchecked. The main method met five of six marks on walls' structure and gap, which were set beforehand. At GaN's (10-10) wall one domain's Ga layers lie 7.5 pm along c from the other's N layers, against a measured 8 ± 1 (7% less), and the wall expands by 4.7 pm, against 0 ± 4, which is the miss (1.7% of the planes' spacing; Labat et al., doi:10.1021/acsnano.5b03857). That plane is lower than (11-20), as is seen. The gap there is unchanged within 0.4%, where luminescence suggests a fall of 0.55% (arXiv:1607.04036). That met its mark only barely, so small changes of a gap shouldn't be trusted. In GaN with 31% Sc, the steps between facing columns are 2% larger for the metals, and 15% smaller for N, than those imaged in a film that its authors modelled at that share (arXiv:2312.08645).", "doubts": ["Some of these results are doubtful; see the notes after them."], "wall_energy_mJ_per_m2": {"r²SCAN+rVV10": 321.2, "r²SCAN": 293.1, "PBEsol": 289.0, "LDA": 318.4, "HSE06": 283.2}, "barrier_to_one_step_mJ_per_m2": {"r²SCAN+rVV10": 215.8, "r²SCAN": 211.1, "PBEsol": 209.5, "LDA": 224.6, "HSE06": 215.4}, "agreement": "The methods agree on the sign of the wall's energy, and span 12% of the largest value. The methods agree on the sign of the barrier, and span 7% of the largest value.", "frame": "The wall lies in the xy plane, with the domain A above it and B below, and a step moves it upwards, so that B grows. From the non-polar parent, A's cations are shifted against its anions towards +x, and B's towards −x, and at a 90° wall both towards +z as well. A row is a line of atoms along x.", "in_r²SCAN+rVV10": {"single_domain": {"lattice_Å": {"a": 3.396, "c": 5.888}, "tensile_stress_GPa": {"a": -11.7, "c": 0.0}}, "expansion_across_the_wall_pm": 7, "offset_of_A's_cation_lattice_from_B's_along_x_and_y_pm": [78, -1], "rows_across_the_wall": {"columns": "element, height above the wall (Å), shift along x (Å) from the middle of its three anions in the basal plane and the two along c", "rows": ["In -7.0 -0.804", "In -6.3 -0.806", "In -5.9 -0.805", "In -5.2 -0.803", "In -4.8 -0.811", "In -4.1 -0.808", "In -3.7 -0.811", "In -3.0 -0.811", "In -2.6 -0.815", "In -1.9 -0.811", "In -1.5 -0.610", "In -0.7 -0.607", "In -0.4 -0.611", "In 0.4 0.611", "In 0.7 0.607", "In 1.5 0.610", "In 1.9 0.811", "In 2.6 0.815", "In 3.0 0.811", "In 3.7 0.811", "In 4.1 0.808", "In 4.8 0.810", "In 5.2 0.803", "In 5.9 0.806", "In 6.3 0.806", "In 7.0 0.804", "In 7.4 0.805"]}, "bonds_and_charges": {"about": "An ion's neighbours are the counter-ions within 1.27 times the mean of its three shortest bonds.", "in_a_domain": {"In": {"ions_by_number_of_neighbours": {"4": 2}, "shortest_mean_longest_bond_Å": [2.12, 2.124, 2.139], "least_and_most_Bader_charge": [1.56, 1.56]}, "N": {"least_and_most_Bader_charge": [-1.56, -1.56]}}, "within_2.9_Å_of_the_wall": {"In": {"ions_by_number_of_neighbours": {"4": 10}, "shortest_mean_longest_bond_Å": [2.079, 2.115, 2.174], "least_and_most_Bader_charge": [1.56, 1.58]}, "N": {"least_and_most_Bader_charge": [-1.58, -1.56]}}, "the_same_at_the_top_of_the_step": {"In": {"ions_by_number_of_neighbours": {"3": 1, "4": 9}, "shortest_mean_longest_bond_Å": [2.052, 2.111, 2.239], "least_and_most_Bader_charge": [1.52, 1.58]}, "N": {"least_and_most_Bader_charge": [-1.6, -1.55]}}}, "step": {"wall's_area_in_the_cell_Å2": 52.9, "images'_energies_meV": [0, 167, 554, 712, 573, 712, 558, 163, 0], "share_of_the_step's_dipole_by_formal_charges": [0.0, 0.09, 0.21, 0.33, 0.5, 0.67, 0.79, 0.92, 1.0], "furthest_move": "N, by 0.85 Å", "order": "The cell's 2 moving rows go one after another."}}, "in_r²SCAN": {"lattice_Å": {"a": 3.406, "c": 5.899}, "tensile_stress_GPa": {"a": -11.7, "c": 0.0}}, "in_PBEsol": {"lattice_Å": {"a": 3.396, "c": 5.891}, "tensile_stress_GPa": {"a": -11.2, "c": 0.0}}, "band_edges": {"about": "On the k-mesh, with the potentials lined up in the middles of the domains.", "r²SCAN+rVV10": {"gap_of_a_single_domain_eV": 0.001, "gap_of_the_cell_with_walls_eV": 0.005, "shifts_of_its_valence_and_conduction_edges_eV": [0.0, 0.01]}, "HSE06": {"gap_of_a_single_domain_eV": 0.656, "gap_of_the_cell_with_walls_eV": 0.73, "shifts_of_its_valence_and_conduction_edges_eV": [0.0, 0.07]}}, "structure_in_r²SCAN+rVV10": {"about": "The atoms within 5.5 Å of the plane where the domains were joined, in Å.", "cell": [[5.888, 0.0, 0.0], [0.0, 8.986, 0.0], [0.0, 3.184, 30.166]], "atoms": ["In -0.312 0.002 -5.216", "N 3.435 0.003 -5.216", "In 2.625 1.930 -4.860", "N 0.490 1.931 -4.860", "In -0.316 5.781 -4.116", "N 3.435 5.778 -4.116", "In 2.627 7.699 -3.740", "N 0.491 7.701 -3.737", "In -0.316 2.572 -3.003", "N 3.443 2.582 -3.011", "In 2.626 4.495 -2.631", "N 0.499 4.488 -2.639", "In -0.312 8.349 -1.875", "N 3.452 8.345 -1.885", "In 2.662 1.276 -1.566", "N 0.488 1.272 -1.574", "In -0.278 5.167 -0.805", "N 3.441 5.163 -0.818", "In 2.666 7.051 -0.422", "N 0.499 7.059 -0.434", "In 0.431 1.933 0.426", "N 2.599 1.925 0.438", "In 3.376 3.818 0.804", "N -0.343 3.822 0.818", "In 0.436 7.708 1.571", "N 2.610 7.713 1.578", "In 3.410 0.636 1.880", "N -0.354 0.640 1.889", "In 0.472 4.491 2.630", "N 2.599 4.497 2.639", "In 3.414 6.413 3.007", "N -0.345 6.402 3.017", "In 0.471 1.285 3.744", "N 2.607 1.284 3.742", "In 3.414 3.205 4.115", "N -0.337 3.207 4.115", "In 0.472 7.054 4.866", "N 2.608 7.053 4.864", "In 3.410 8.982 5.222", "N -0.337 8.981 5.220"]}, "notes_on_the_results": {"doubts": ["In r²SCAN+rVV10 the filled and empty levels of one structure lie only 0.00 eV apart, so its charges may not be where they are named.", "In LDA the filled and empty levels of one structure lie only 0.00 eV apart, so its charges may not be where they are named.", "In r²SCAN the filled and empty levels of one structure lie only 0.00 eV apart, so its charges may not be where they are named.", "In PBEsol the filled and empty levels of one structure lie only 0.00 eV apart, so its charges may not be where they are named."]}, "run_times": ["r²SCAN+rVV10 relaxation of the unit cell in our DFT code, with starts or steps proposed by the learned potential PET-MAD, and its Berry phases (4 atoms): 31 s on 8 vCPUs (AMD EPYC).", "r²SCAN+rVV10 relaxation of the unit cell in our DFT code, with starts or steps proposed by the learned potential PET-MAD (4 atoms): 45 s on 8 vCPUs (AMD EPYC).", "r²SCAN+rVV10 relaxations and elastic bands of a clean wall in our DFT code, with starts or steps proposed by the learned potential PET-MAD (108 atoms): 1,210 s on 16 vCPUs (AMD EPYC).", "r²SCAN+rVV10 single points in our DFT code, with a search for lower electronic states (108 atoms): 444 s on 16 vCPUs (AMD EPYC).", "LDA relaxation of the unit cell in our DFT code, with starts or steps proposed by the learned potential PET-MAD, 2 runs (4 atoms): 38 to 52 s each on 8 vCPUs (AMD EPYC).", "LDA single points in our DFT code, with a search for lower electronic states (108 atoms): 42 s on 16 vCPUs (AMD EPYC).", "HSE06 relaxation of the unit cell in our DFT code, with starts or steps proposed by the learned potential PET-MAD, 2 runs (4 atoms): 29 to 33 s each on 8 vCPUs (AMD EPYC).", "HSE06 single points in our DFT code, with a search for lower electronic states (108 atoms): 42 s on one H200.", "r²SCAN relaxation of the unit cell in our DFT code, with starts or steps proposed by the learned potential PET-MAD, and its Berry phases (4 atoms): 30 s on 8 vCPUs (AMD EPYC).", "r²SCAN relaxation of the unit cell in our DFT code, with starts or steps proposed by the learned potential PET-MAD (4 atoms): 45 s on 8 vCPUs (AMD EPYC).", "r²SCAN relaxations and elastic bands of a clean wall in our DFT code, with starts or steps proposed by the learned potential PET-MAD (108 atoms): 931 s on 16 vCPUs (AMD EPYC).", "r²SCAN single points in our DFT code, with a search for lower electronic states (108 atoms): 60 s on 16 vCPUs (AMD EPYC).", "PBEsol relaxation of the unit cell in our DFT code, with starts or steps proposed by the learned potential PET-MAD, 2 runs (4 atoms): 35 to 46 s each on 8 vCPUs (AMD EPYC).", "PBEsol relaxations and elastic bands of a clean wall in our DFT code, with starts or steps proposed by the learned potential PET-MAD (108 atoms): 541 s on 16 vCPUs (AMD EPYC).", "PBEsol single points in our DFT code, with a search for lower electronic states (108 atoms): 55 s on 16 vCPUs (AMD EPYC)."]}